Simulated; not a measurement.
{"formula": "Ti3Pd7", "space_group": "C2/m", "property": "electric field gradients and quadrupole couplings", "method": {"name": "r²SCAN", "program": "our DFT code", "known_error": "In our tests on 74 crystals, none a known magnet or with a U, 83 quadrupole couplings lay typically 10% from the measured ones, but small ones can be far off, and in four salts with nearly degenerate d orbitals Fe's Mössbauer splittings were mostly 1.6 to 3 times too large."}, "notes": ["The gradients are for atoms at rest. Vzz is the tensor's principal value of largest size. A coupling is the size of eQVzz/h, for the isotope's tabulated quadrupole moment Q (Stone, IAEA, INDC(NDS)-0833, 2021). A site's number counts its element's sites in the structure's order.", "At Pd1, Pd2, Pd3 and Pd4, a coarser mesh of k-points may change the gradient by up to a quarter, or by 0.04 × 10²¹ V/m² where it is small.", "The gradients are those of the magnetic state, whose order, uneven filling of the orbitals or slight distortion can give a site a gradient or an asymmetry that the structure's symmetry forbids. Where it makes a site's atoms differ, the largest is given. An NQR line leaves out the hyperfine field of that order, which would split it."], "caution": "Some of these results are doubtful; see the notes after them.", "values": {"sites": {"Ti1": {"Vzz_1e21_V_per_m2": -2.04, "asymmetry": 0.11, "Vzz_axis": "towards a neighbouring Pd", "isotope": "49Ti", "quadrupole_coupling_size_MHz": 12.2, "highest_NQR_line_MHz": 2.61}, "Ti2": {"Vzz_1e21_V_per_m2": 0.61, "asymmetry": 0.31, "Vzz_axis": "towards a neighbouring Pd", "isotope": "49Ti", "quadrupole_coupling_size_MHz": 3.62, "highest_NQR_line_MHz": 0.768}, "Pd1": {"Vzz_1e21_V_per_m2": -7.22, "asymmetry": 0.62, "isotope": "105Pd", "quadrupole_coupling_size_MHz": 115, "highest_NQR_line_MHz": 32.4}, "Pd2": {"Vzz_1e21_V_per_m2": 5.24, "asymmetry": 0.15, "isotope": "105Pd", "quadrupole_coupling_size_MHz": 83.6, "highest_NQR_line_MHz": 25.0}, "Pd3": {"Vzz_1e21_V_per_m2": -6.57, "asymmetry": 0.67, "isotope": "105Pd", "quadrupole_coupling_size_MHz": 105, "highest_NQR_line_MHz": 29.3}, "Pd4": {"Vzz_1e21_V_per_m2": -8.83, "asymmetry": 0.0, "isotope": "105Pd", "quadrupole_coupling_size_MHz": 141, "highest_NQR_line_MHz": 42.3}}}, "structure": {"cell": {"a": 14.153, "b": 3.911, "c": 5.516, "beta": 102.21}, "sites": [["Ti", "2a", 0, 0, 0], ["Ti", "4i", 0.1942, 0, 0.6209], ["Pd", "2c", 0, 0, 0.5], ["Pd", "4i", 0.201, 0, 0.1176], ["Pd", "4i", 0.3958, 0, 0.6875], ["Pd", "4i", 0.4038, 0, 0.1924]], "relaxed_in": "r²SCAN", "starting_structure": "a calculated one from the Alexandria database"}, "ground_state": {"method": "r²SCAN", "program": "our DFT code", "energy_above_hull_meV_per_atom": 27, "magnetic_order": "antiferromagnetic", "kind_of_order_is_decided_in_this_method": false}, "notes_on_the_results": {"notes": ["The gradient at Pd1, Pd2, Pd3 and Pd4 is what is left of large parts that cancel. In our repeats of gradients over 0.3 × 10²¹ V/m² that passed our other checks, our DFT code's and VASP's sizes differed by over a quarter at 3 of 36 sites of Pd and 12 of 55 of Pt.", "The remaining notes are on the crystal's structure and ground state.", "The magnetic order is undecided, since the lowest states are too close to rank with confidence. DFT often gives a metal weak moments that the real one lacks, so this one's may not be real."]}, "run_times": {"this_property": ["Our DFT code, r²SCAN single point with electric field gradients, 2 runs (20 atoms, spin-polarised): 2.3 min (300 k-points) and 3.2 min (735 k-points) on 16 vCPUs (AMD EPYC)."]}}